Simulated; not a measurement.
{"formula": "TiCo3", "space_group": "P6_3/mmc", "property": "magnetic ordering temperature, exchange couplings and magnons", "method": {"name": "r²SCAN linear response, with a classical Monte Carlo", "program": "The DFT code and UppASD 6.0.2"}, "notes": ["The spins are turned slightly, with all the electrons free to relax, and the energy is mapped on E = −Σ J e·e over pairs of unit vectors, so a positive J favours parallel spins.", "The Curie–Weiss temperature is much rougher than an ordering temperature, and can have the wrong sign where couplings compete.", "A coupling's neighbours are the number of such pairs that an atom of its first site has, on average.", "The remaining notes are on the crystal's structure and ground state.", "r²SCAN puts the magnetic metals Cr, Fe and Co too low in energy beside many of their compounds, so one that has been made can seem unstable, most of all where that element is among its competing phases.", "r²SCAN can give a metal moments that are too large, or that the real one lacks, and can choose the wrong order."], "caution": "Some of these results are doubtful; see the notes after them.", "values": {"curie_temperature_K": 831, "mean_field_temperature_K": 1080, "curie_weiss_temperature_K": 1080, "model_keeps_the_order": true, "magnon_bandwidth_meV": 850, "spin_wave_stiffness_meV_Å2": 739, "exchange_stiffness_pJ_per_m": 20, "mean_spins_with_what_they_induce_μB": {"Co": 1.07}, "chief_couplings": [{"pair": "Co–Co", "distance_Å": 2.44, "neighbours": 2, "J_meV": 11.9}, {"pair": "Co–Co", "distance_Å": 2.55, "neighbours": 4, "J_meV": 37.0}, {"pair": "Co–Co", "distance_Å": 2.59, "neighbours": 2, "J_meV": 28.3}, {"pair": "Co–Co", "distance_Å": 3.53, "neighbours": 2, "J_meV": 15.2}, {"pair": "Co–Co", "distance_Å": 3.63, "neighbours": 4, "J_meV": -1.6}, {"pair": "Co–Co", "distance_Å": 4.24, "neighbours": 2, "J_meV": 17.0}, {"pair": "Co–Co", "distance_Å": 4.89, "neighbours": 4, "J_meV": -7.6}, {"pair": "Co–Co", "distance_Å": 5.04, "neighbours": 4, "J_meV": -2.8}, {"pair": "Co–Co", "distance_Å": 5.04, "neighbours": 2, "J_meV": 0.5}]}, "structure": {"cell": {"a": 5.036, "c": 4.24}, "sites": [["Ti", "2c", "1/3", "2/3", 0.25], ["Co", "6h", 0.8382, 0.6764, 0.25]], "relaxed_in": "r²SCAN", "starting_structure": "a calculated one from the Open Quantum Materials Database"}, "ground_state": {"method": "r²SCAN", "program": "dft", "energy_above_hull_meV_per_atom": 97, "magnetic_order": "ferrimagnetic"}, "notes_on_the_results": {"notes": ["In this calculation it is a metal. The moment on Ti (0.70 μB) counts as induced, and not as a spin. Induced moments are by Hirshfeld's partitioning.", "All of one atom's couplings add up to: Co +278 meV. The model fades them out between 12 and 24 Å, and each sum is of the faded ones, though the chief couplings are given whole.", "In the model this order is stable against every small turn, so no spiral, canting or other order lies lower.", "Moments this small change their size as they turn, which the model leaves out, so the temperatures may be wrong by a factor of two or more.", "The magnons are from linear spin-wave theory without anisotropy. Their stiffness is the geometric mean of three principal values that run from 590 to 1200 meV Å². The higher magnons would be broadened by the electrons' spin flips. The model holds these small moments at a fixed size, so its magnons may be far off.", "The response is on a k-mesh of 1,200 points, with a smearing of 0.1 eV.", "A metal's distant couplings converge slowly. In our test on 142 metals of up to 16 atoms, by the force theorem, a k-mesh 1.5 times as fine, with the couplings faded out by 36 Å, changed the mean-field temperature by a median 1%. It changed those stiffnesses and magnon speeds that we would give as values by a median 3%, and one in ten by over 14%, and it reversed the order's stability against small turns in 9 of the metals.", "The remaining notes are on the crystal's structure and ground state.", "Another structure of this formula, a measured one (COD 1523987) in space group Pm-3m, lies 53 meV per atom below the crystal."]}, "run_times": {"this_property": ["r²SCAN single point (8 atoms, 189 k-points, spin-polarised, light settings): 6 s on 4 vCPUs (AMD EPYC).", "r²SCAN single point with exchange couplings (8 atoms, 1,200 k-points, spin-polarised): 5.2 min on 8 vCPUs (Intel Xeon).", "UppASD, classical Heisenberg Monte Carlo temperature scan with the model's ground state and spin waves (6 spins and 11,214 couplings per cell, supercells of some thousands of spins): 13 min on 4 vCPUs (AMD EPYC).", "Together these used 92 vCPU-minutes."]}}